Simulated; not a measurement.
{"formula": "MnPd3As2", "space_group": "P-1", "property": "altermagnetism and spin splitting", "method": {"name": "r²SCAN", "program": "dft", "known_error": "Its classing of a given order agreed with a second analysis for all 137 antiferromagnets in our tests, so it is as sure as the calculated order and structure."}, "notes": ["These values belong to the calculated collinear order, which may well not be the real one, and another order would have others.", "In the calculated order, spins are opposed in all of the Mn–Mn pairs at 2.74 Å and in none at 2.78 Å. The real crystal's pattern can be another.", "The remaining notes are on the crystal's structure and ground state.", "r²SCAN can give a metal moments that are too large, or that the real one lacks, and can choose the wrong order."], "values": {"is_altermagnet": false, "largest_spin_moment_within_a_sphere_μB": 3.64}, "structure": {"cell": {"a": 5.517, "b": 5.522, "c": 6.895, "alpha": 71.11, "beta": 71.21, "gamma": 85.35}, "sites": [["Mn", "2i", 0.0052, 0.2515, 0.4995], ["Pd", "2i", 0.1097, 0.3642, 0.8345], ["Pd", "2i", 0.3819, 0.1392, 0.156], ["Pd", "2i", 0.488, 0.745, 0.5148], ["As", "2i", 0.1294, 0.8894, 0.7801], ["As", "2i", 0.3613, 0.6177, 0.2222]], "relaxed_in": "r²SCAN", "starting_structure": "a calculated one from the Alexandria database"}, "ground_state": {"method": "r²SCAN", "program": "dft", "energy_above_hull_meV_per_atom": 90, "magnetic_order": "antiferromagnetic"}, "notes_on_the_results": {"notes": ["It isn't an altermagnet, since a translation takes one spin's atoms to the other's, which makes the two spins' bands the same at every k-point. None of the orders that were searched is one.", "The remaining notes are on the crystal's structure and ground state.", "The crystal's relaxation began in space group Ibam with 12 atoms in the primitive cell, and didn't keep that symmetry."]}}